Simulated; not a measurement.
{"material": "amorphous Sr₀.₆Si₀.₄O₁.₀₂N₀.₂₅ on GaN", "family": "amorphous insulators on GaN and silicon carbide", "design": {"channel": "GaN", "host": "Sr", "guest": "Si", "share": 0.4, "nitrogen": 0.2}, "what": "band alignment of amorphous Sr₀.₆Si₀.₄O₁.₀₂N₀.₂₅ on GaN(0001)", "method": "The line-up is the mean of 10 stacks in r²SCAN, and the insulator's edges are the median of 6 vibrating cells in dielectric-dependent PBE0. All were quenched with the learned potential PET-MAD. The channel's edges are HSE06's, with spin–orbit coupling. The code is our DFT code, but for the channel's lattice and spin–orbit shift and the permittivity, which are VASP's. The interfaces are abrupt, with no interlayer. A stack has a gap if r²SCAN gives it over 0.3 eV at its one k-point. The others are averaged in, and the barriers are unsound if they are the majority. The optical permittivity is from r²SCAN in VASP.", "check_against_measurements": {"summary": "Barriers for holes were compared with 18 photoemission values from three groups, mostly of simple oxides on GaN. A change of insulator within one group's values was 0.63 eV off, against 1.03 eV for predicting no change, but among the metal oxides alone it was hardly better than predicting no change. Barriers for electrons failed the same check (1.6 eV off, no better than no change), and oxynitrides, the interface's own dipole and the other properties are unchecked.", "properties": {"barrier for holes": {"bar": "missed, with an error in a change of 0.63 eV, where 0.5 was allowed and predicting no change gives 1.03", "least_change_taken_as_resolved": "0.65 eV"}}, "failed": {"barrier for electrons": "an error in a change of 1.63 eV, against a bar of 0.50 and 1.60 for predicting no change"}}, "known_limit": "Against 12 measured cases on GaN and SiC, ten of this method's conduction edges were within about 0.8 eV, as often high as low. MgO's was about 3 eV too low, and that of an oxide of Al and Ti 1.5 eV too high. So a change in the barrier for electrons between insulators was no better than predicting none.", "caveats": ["By our own rule, a cell is partly crystallised if its cations' strongest Bragg peak is over half a perfect crystal's. Glassy ones have 0.15 to 0.4 of it, and some lie between.", "The hybrid's gaps of these glasses can miss those of real films by about 2 eV either way. Silica's is 9.9 eV against a measured 8.9 (Afanas'ev and Stesmans, 2000), and MgO's barriers on GaN are 2.3 eV for holes and 0.1 for electrons, against a measured 1.2 and 2.8 (Supardan and colleagues, 2019)."], "percent_of_stacks_with_a_gap": 60.0, "channel_gap_ev": 3.154, "values": {"electron_barrier_ev": 1.785, "hole_barrier_ev": -0.121, "insulator_gap_ev": 4.818, "density_g_cm3": 3.828, "optical_permittivity": 3.045}, "standard_errors_of_sampling": {"electron_barrier_ev": 0.192, "hole_barrier_ev": 0.207, "insulator_gap_ev": 0.091, "density_g_cm3": 0.025, "optical_permittivity": 0.017}, "partly_crystallised_but_counted_with_the_rest": {"stacks": "0 of 10", "cells_of_the_glass": "0 of 6"}, "definitions": "The barrier for holes is the channel's valence edge less the insulator's, and that for electrons is the insulator's conduction edge less the channel's. By our own rule, the glass's valence edge passes over one filled level for every 20 anions, which in oxides usually puts it 0.2 to 0.7 eV under the highest, and with nitrogen can put it further. Its conduction edge passes over up to as many empty levels that are spread over fewer than ten atoms.", "run_times": ["r²SCAN and HSE06 on the channel's crystal in our DFT code (4 atoms): 11 s on 16 vCPUs (Intel Xeon).", "melt, quench and vibrations of the glass with PET-MAD, 6 runs (109 atoms): 2,587 to 2,991 s each on 4 vCPUs (AMD EPYC).", "r²SCAN relaxation of the glass in our DFT code, 6 runs (109 atoms): 108 to 742 s each on 16 vCPUs (AMD EPYC, Intel Xeon).", "levels of the glass in our DFT code, once with HSE06 and twice with dielectric-dependent PBE0, 6 runs (109 atoms): 178 to 311 s each on 16 vCPUs (AMD EPYC).", "melt and quench of the insulator on the channel with PET-MAD, 10 runs (290 atoms): 871 to 2,170 s each on 16 vCPUs (AMD EPYC, Intel Xeon).", "r²SCAN relaxation of the stack in our DFT code, 10 runs (380 atoms): 400 to 1,351 s each on 16 vCPUs (AMD EPYC, Intel Xeon)."]}